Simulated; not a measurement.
{"formula": "SrBi2SnS6", "space_group": "R3", "property": "phonon spectrum", "method": {"name": "harmonic phonons by finite displacements in r²SCAN+rVV10", "program": "The DFT code for the forces and phonopy 4.13 for the dynamical matrices, with our own scripts for the force constants, their interpolation and the sums", "known_error": "In our tests of r²SCAN on insulators without moments, the highest optical frequency at Γ, without any longitudinal shift, was typically 1.3% from the measured one (91 crystals) and the entropy at 298 K 1.2% (62), with nine in ten within about 6 and 4%, but one soft polar mode was 30% too low. Those tests had phonopy's usual interpolation, and not this one, which hasn't been tested against measurement. It's least sure for the softest sound waves, which it can make too stiff or too soft, and so for the displacements, above all in layers, chains or molecules."}, "notes": ["The force constants are from frozen waves at 4 distinct wavevectors, on a superlattice that is at least 14 Å across.", "The LO–TO splitting is from Born charges and ε∞ found by perturbation theory with r²SCAN.", "The optical frequencies at Γ are without the shift of the longitudinal modes.", "The sums over the modes are given whether or not the crystal survives to each temperature, and leave out anharmonicity and thermal expansion.", "An instability between the calculated wavevectors could be missed, as could a weak one to a uniform strain.", "The Debye temperature is that of a Debye spectrum with the same mean frequency, and can lie far from the usual one, which rests on the sound waves.", "Wavevectors q are in the reciprocal axes of the conventional cell.", "The vibrations are calculated without spin–orbit coupling, which can shift them with such heavy atoms.", "The remaining notes are on the crystal's structure and ground state.", "Without spin–orbit coupling, the gap in r²SCAN+rVV10 of a compound of Pb, Bi or Po can be far wider than the real one, as it is in PbTe and Bi₂Te₃.", "With spin–orbit coupling a gap in r²SCAN+rVV10 is usually too narrow, so it needn't be nearer the real one than the gap without."], "structure": {"cell": {"a": 7.027, "c": 18.532}, "sites": [["Sr", "3a", 0, 0, 0], ["Bi", "3a", 0, 0, 0.2047], ["Bi", "3a", 0, 0, 0.7132], ["Sn", "3a", 0, 0, 0.5136], ["S", "9b", 0.0382, 0.3371, 0.1102], ["S", "9b", 0.0629, 0.6836, 0.272]], "relaxed_in": "r²SCAN+rVV10", "starting_structure": "a calculated one from the Alexandria database"}, "values": {"has_imaginary_modes": false, "highest_frequency_cm-1": 312, "optical_frequencies_at_gamma_cm-1": [52, 52, 59, 80, 92, 92, 115, 120, 120, 139, 139, 143, 165, 165, 166, 179, 186, 186, 231, 231, 259, 264, 264, 282, 282, 301, 307], "highest_longitudinal_frequency_at_gamma_cm-1": 309, "frequencies_at_zone_boundary_cm-1": {"q = (1/2, 0, 1/2)": [23, 43, 46, 51, 54, 58, 100, 104, 108, 110, 117, 118, 132, 134, 142, 163, 168, 172, 202, 204, 222, 227, 236, 246, 265, 282, 290, 292, 301, 311], "q = (0, 1/2, 1)": [27, 35, 42, 48, 54, 63, 72, 76, 85, 108, 118, 127, 129, 139, 147, 153, 160, 173, 186, 196, 200, 234, 252, 257, 265, 270, 281, 292, 301, 311], "q = (0, 0, 3/2)": [32, 45, 45, 51, 51, 58, 104, 104, 106, 110, 114, 114, 136, 136, 150, 160, 167, 167, 204, 204, 234, 234, 239, 247, 247, 288, 288, 293, 305, 311]}, "dispersion_cm-1": {"(ζ, 0, 0)": {"ζ = 0": [0, 0, 0, 52, 59, 64, 80, 92, 93, 115, 120, 123, 139, 143, 147, 165, 166, 172, 179, 186, 219, 231, 258, 259, 264, 275, 282, 301, 307, 307], "ζ = 3/4*": [32, 37, 44, 49, 56, 64, 77, 98, 108, 111, 122, 125, 134, 140, 149, 160, 165, 171, 191, 202, 217, 231, 242, 247, 262, 281, 284, 295, 304, 310], "ζ = 3/2": [27, 35, 42, 48, 54, 63, 72, 76, 85, 108, 118, 127, 129, 139, 147, 153, 160, 173, 186, 196, 200, 234, 252, 257, 265, 270, 281, 292, 301, 311]}, "(ζ, ζ, 0)": {"ζ = 0": [0, 0, 0, 52, 59, 64, 80, 92, 93, 115, 120, 123, 139, 143, 147, 165, 166, 172, 179, 186, 219, 231, 258, 259, 264, 275, 282, 301, 307, 307], "ζ = 1/3*": [32, 39, 46, 47, 54, 62, 74, 90, 107, 118, 120, 125, 134, 142, 144, 156, 168, 174, 189, 199, 208, 229, 237, 249, 265, 275, 284, 293, 302, 312], "ζ = 1/2": [27, 35, 42, 48, 54, 63, 72, 76, 85, 108, 118, 127, 129, 139, 147, 153, 160, 173, 186, 196, 200, 234, 252, 257, 265, 270, 281, 292, 301, 311]}, "(0, 0, ζ)": {"ζ = 0": [0, 0, 0, 52, 52, 60, 84, 92, 92, 120, 120, 136, 139, 139, 154, 165, 165, 167, 186, 186, 229, 231, 231, 264, 264, 282, 282, 301, 305, 309], "ζ = 3/4*": [23, 25, 40, 55, 56, 62, 81, 94, 98, 119, 124, 129, 131, 142, 154, 162, 164, 168, 189, 197, 231, 234, 237, 254, 254, 282, 289, 297, 305, 310], "ζ = 3/2": [32, 45, 45, 51, 51, 58, 104, 104, 106, 110, 114, 114, 136, 136, 150, 160, 167, 167, 204, 204, 234, 234, 239, 247, 247, 288, 288, 293, 305, 311]}}, "density_of_states": {"bin_width_cm-1": 20, "percent_of_modes": [0, 6, 11, 5, 5, 6, 10, 8, 8, 6, 4, 5, 6, 5, 8, 6]}, "mean_frequency_cm-1": 163, "mean_frequency_by_element_cm-1": {"Sr": 115, "Bi": 74, "Sn": 129, "S": 206}, "debye_temperature_of_the_mean_frequency_K": 312, "widest_gap_cm-1": 0, "zero_point_energy_meV_per_atom": 30.3, "vibrational_free_energy_meV_per_atom": {"50 K": 29, "100 K": 24, "200 K": 2, "298 K": -31, "600 K": -174, "1000 K": -424}, "vibrational_entropy_J_per_K_mol_atoms": {"50 K": 5.7, "100 K": 14.1, "200 K": 27.5, "298 K": 36.5, "600 K": 53.4, "1000 K": 66.0}, "isochoric_heat_capacity_J_per_K_mol_atoms": {"50 K": 8.5, "100 K": 16.0, "200 K": 21.8, "298 K": 23.4, "600 K": 24.5, "1000 K": 24.8}, "isochoric_specific_heat_at_298_K_J_per_g_K": 0.287, "mean_on_site_force_constant_N_per_m": {"Sr": 86, "Bi": 93, "Sn": 150, "S": 90}, "rms_displacement_along_one_axis_at_298_K_Å": {"Sr": 0.129, "Bi": 0.122, "Sn": 0.106, "S": 0.126}, "rms_displacement_along_one_axis_at_0_K_Å": {"Sr": 0.047, "Bi": 0.038, "Sn": 0.039, "S": 0.057}, "rms_displacement_by_axis_at_298_K_Å": {"Sr": {"c": 0.133, "perpendicular to c": 0.127}, "Bi": {"c": 0.121, "perpendicular to c": 0.122}, "Sn": {"c": 0.11, "perpendicular to c": 0.104}, "S": {"c": 0.129, "perpendicular to c": 0.124}}}, "ground_state": {"method": "r²SCAN+rVV10", "program": "dft", "energy_above_hull_meV_per_atom": 90, "magnetic_order": "none"}, "notes_on_the_results": {"notes": ["For the interpolation, each force constant, apart from the dipoles' part, which is summed by Ewald's method, is shared among its pair's periodic images, with weights that fall as the seventh power of their distance, and the shares are then adjusted to meet Born and Huang's conditions of rotational invariance and zero stress. That leaves the modes at the superlattice's own wavevectors as they were calculated.", "The zone's boundary is listed only where a wave doubles the cell. The softest mode there has 42% of its kinetic energy on Bi, 33% on S, 15% on Sr and 11% on Sn. S moves furthest.", "The spectrum has no gap wider than 6 cm⁻¹.", "The dispersion's lines are in the reciprocal axes of the conventional cell, and run from Γ up to the wave that doubles the primitive cell. A point with * is interpolated, which is least sure for the lowest branches, and can make a real mode imaginary, or an imaginary one real. At ζ = 0 the longitudinal modes have their shift for that direction."]}, "run_times": {"this_property": ["r²SCAN+rVV10 single point (10 atoms, 128 k-points): 21 s on 4 vCPUs (AMD EPYC).", "r²SCAN+rVV10 single point, 92 runs: from 9 s (10 atoms, 128 k-points) to 75 s (20 atoms, 64 k-points) on 16 vCPUs, summing to 32 min.", "r²SCAN DFPT permittivity and Born charges with their ground state (10 atoms, 4×4×4 k-mesh, further k-points of its own for the field's response): 20 s on 16 vCPUs (AMD EPYC).", "phonopy, phonon spectrum and thermal properties from given force constants (10 atoms): 3 s on 4 vCPUs (AMD EPYC).", "phonopy, phonon spectrum and thermal properties from given force constants (10 atoms): 13 s on 1 vCPU (Intel Xeon).", "phonopy, phonon density of states from given force constants (10 atoms): 5 s on 1 vCPU (Intel Xeon).", "phonopy, phonon dispersion from given force constants (10 atoms): 1 s on 1 vCPU (Intel Xeon).", "Together these used 8.6 vCPU-hours."]}}